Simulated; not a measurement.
{"title": "Selective deposition: Ru(tmm)(CO)₃ [tricarbonyl(trimethylenemethane)ruthenium] on a layer of the inhibitor SiMe₂(nOct)(NMe₂) [(dimethylamino)dimethyl(octyl)silane] on bare Cu(111)", "layer": {"each_molecule_binds_by": "SiMe₂(nOct)(NMe₂) → SiC₁₂H₂₈N* + ½ H₂", "molecules_in_the_full_cell": 2, "molecules_per_nm2": 1.3, "note": "The layer is taken as given here, whether or not it would form and last at a process's temperature."}, "notation": "A star marks what is bound to the surface, and an inhibitor's group is written as its formula in square brackets.", "series": [{"series": "Selective deposition: Ru(tmm)(CO)₃ [tricarbonyl(trimethylenemethane)ruthenium] on a layer of SiMe₂(nOct)(NMe₂) [(dimethylamino)dimethyl(octyl)silane] on each surface", "what_changes": "the surface"}, {"series": "Selective deposition: each precursor on a layer of SiMe₂(nOct)(NMe₂) [(dimethylamino)dimethyl(octyl)silane] on bare Cu(111)", "what_changes": "the precursor"}, {"series": "Selective deposition: Ru(tmm)(CO)₃ [tricarbonyl(trimethylenemethane)ruthenium] on a layer of each inhibitor on bare Cu(111)", "what_changes": "the inhibitor"}], "method": {"slab": "The slab was cut from the bulk crystal, with 4 atomic layers. The lowest 2 are held at the bulk's places. Its pattern was then repeated in a wider cell. Learned potentials proposed the layer's packing. For this record DFT relaxed all but the 54 held atoms of the slab's 192 (Cu₁₀₈Si₂C₂₄H₅₆N₂), in a periodic cell of 13.08 by 13.08 Å at 120° (1.48 nm²) that is 30 Å high. Those atoms and that height are the full layer's.", "dft": "Plane-wave PAW DFT, with a cutoff of 540 eV (around which the plane waves fade out), a 2×2 mesh of k-points shifted from Γ by 0.5 and 0.5 of a step, Gaussian smearing of 0.2 eV and a dipole correction. Each gas is one molecule in a box, at the same cutoff. Structures were converged on r²SCAN+rVV10's own forces, to 0.05 eV/Å, or at worst 0.1, unless a doubt says otherwise, by our optimiser, in which a learned potential only chooses the next point. Each energy is then a single point with a search for lower electronic states, magnetic ones included. The values in optB88-vdW and rev-vdW-DF2 are such single points on r²SCAN+rVV10's structures, and not those methods' own minima or saddles. The values on a finer k-mesh are single points on the same structures.", "search": "The structures were proposed by the potential PET-MAD (PET-MAD-S 1.6, learned from r²SCAN without spin), with D3(BJ) added. For binding, the whole precursor was dropped on the layer from up to 32 starts, and the lowest were briefly annealed with the layer. A reaction's own start counts as bound too, unless the potential's way in to it has a hump that would hinder it. A lower start behind such a hump is noted, or listed as a reaction if it binds by over 1.8 eV. Each search's energies count from the lowest, in DFT, of a few forms of the layer alone, among them any lower one that it had itself made. These reactions were searched, unless a note says otherwise: up to three sorts with the face itself, at the roomiest places that the layer leaves, and the likeliest of a few sorts of attack on the inhibitor. For each, the precursor was lowered into the layer from up to 32 starts, held with its bonds half made, and annealed. The lowest structures were climbed to saddles, or scanned along those bonds. Where the top was low, the precursor was also drawn back out by stages, to look for a higher point on its way in. DFT then converged the best path's top and its products, but didn't follow the path between them. A saddle has a negative curvature in DFT along the reacting bonds, and may have soft unstable motions besides. Where none was reached, the top is a structure that springs held, without the springs' energy, which can lie above or below the true saddle. Where the way in has a top too, the values are for the one whose free energy at 500 K is estimated to be higher, and each rate takes whichever is higher by its own method and temperature. A second learned potential also annealed some of the best structures, and its structure is used where DFT found that clearly lower. A lower pose or path, or another reaction altogether, may exist.", "states": "All of these are r²SCAN+rVV10's, unless a key names another method. An atom's number is its place in the cell, and a bonded neighbour is any atom within about 1.3 times the sum of the covalent radii, which at a saddle can be a mere contact. Energies count from the surface before the step, with any arriving gas far away. The dipole is the whole cell's, and is positive where its positive end is on top. The room above a site is the mean distance to the inhibitors' nearest heavy atom from points 1.5, 3 and 4.5 Å above it, each counted up to 6 Å. Positions are those of the precursor and the atoms that hold it, with the vacuum along +z.", "rates": "Rates are by transition-state theory, from each named method's energies on r²SCAN+rVV10's structures, with a value for each temperature. The spread is the range of the methods' logarithms. rev-vdW-DF2 and optB88-vdW are close kin, so their agreement shows little. Gases are ideal, with their translation, rigid rotation, symmetry number and spin. Estimated vibrations come from a rule of ours, which turns a gas's rigid motions into soft vibrations and is fitted to calculated ones, so their prefactors are only typical ones. On 919 calculated states, most of them outside that fit, it misses the free energy's thermal part by 12% on average (about 13-fold in a rate at 280 °C), and by far more with bulky ligands, so it's shifted to match a like calculated state where there is one. For a bulky precursor that is bonded or reacting on an insulator's layer, that shift instead comes from fits of ours to how tightly its structure is held, made on about 4,000 calculated states. With each face left out in turn, they miss those states' thermal part by 5% on average (about threefold in a rate at 250 °C). They're less sure in the most crowded states, and at a top that is no saddle. On a conductor's layer the same fits are used, and are less sure, since they were made on insulators. They're corrected there by half of their mean miss on the clean face, for that precursor or else for others. Every site is taken to cover 0.2 nm², to match the calculated one, to ignore its neighbours and to trap each molecule that strikes it while it's empty. Desorption follows from that by detailed balance. “At once” marks a constant over kT/h, about 10¹³ s⁻¹, where this theory fails and no spread is given. A reaction's rate is how fast an unreacted site is converted for good, if that were its only reaction. A product can fall back until its by-product leaves, or until a further step uses it up, which is assumed to take a second. Only the time that a site spends unreacted is counted, so a rate can exceed that step's. The rate includes the wait for a molecule, so it can't exceed the collisions, and methods that all reach that limit may still differ on the barrier. Tunnelling, other conformers and a weakly bound molecule's free gliding are left out, so the spread isn't the whole error. These are single steps on an ideal face, and not rates of growth. An unbonded top on the way in has a loose molecule's estimate, plus 0.14 eV at 500 K, which is the mean excess of six such tops' own vibrations on oxides."}, "known_errors": ["This method's transition states missed our check against measurements: r²SCAN+rVV10 put 18 of 19, mostly of small molecules on silicon and metals, lower against the gas than experiments do, and was off by 0.38 eV on average (76% of their mean size, or 3.7 decades in a rate at 250 °C), and rev-vdW-DF2 by 0.30 eV (59%). A second check judged r²SCAN+rVV10's mean errors by pass marks that we fixed beforehand. Its measurements are mostly of small molecules, and its desorptions mostly of weakly bound ones, near 200 K. The 55 free-energy barriers to desorption from metals were 22% off, mostly too high, which passes, but is no better than guessing one value for all (rev-vdW-DF2 was 30% off, mostly too low, and misses). Without Au and Ag r²SCAN+rVV10's error is 32%, which would miss. The 31 on bare oxides and graphite were 18% off, which passes (rev-vdW-DF2 was 29% off, and misses). The 20 prefactors of desorption were 1.5 decades off, mostly too high, which only just passes, but is no better than guessing one value for all. The 16 free-energy barriers to a first reaction on metals were 26% off, mostly too low, which misses (rev-vdW-DF2 was 26% off, mostly too low, and misses). The 14 free-energy barriers to a layer's decomposition on metals were 51% off, mostly too high, which misses, and is no better than guessing one value for all (rev-vdW-DF2 was 50% off, and misses). The worst was four times too high, in a perfect layer that left its fragments no free site, and 3 more layers gave no value. The 10 chances that a precursor reacts at a collision were 4.2 decades off, too high in 8, which misses, and is no better than guessing one value for all (rev-vdW-DF2 was 4.0 decades off, too high in 8, and misses). About half of those references are our estimates from the dose that saturates a face, whereas the calculation is for its best site. The 12 chances that H₂ or CH₄ reacts at a collision with a metal were 1.6 decades off, too high in 12, which passes (rev-vdW-DF2 was 1.0 decades off, too high in 10, and passes). The 43 full layers' densities were 27% off, which misses. On metals the outcome was right for 42 of 43 molecules that react on heating, and 18 of 27 that leave whole, which misses. Another 5 of its slowest cases hadn't ended. No rate was checked for a precursor of Mo, Ru or Hf, on a native oxide, or for any precursor on a layer.", "The layer is one packing in a small periodic cell, on an ideal slab, and a missing molecule repeats in every cell. A real layer has a range of gaps, and boundaries and dirt, and can spread aside to make room. A co-reactant can also change it, as by hydrolysing a silane's remaining ligands. So these numbers don't say whether a real film grows. No barrier in a layer has been checked against a measurement.", "Forty cases on layers were searched again, from another seed and with twice the effort. In r²SCAN+rVV10, 76 bound states moved by 0.06 eV on average (5% of the binding), and three were lower by 0.2 to 0.9 eV. 126 reactions' tops moved by 0.15 eV (13% of their mean distance from the gas's level): 12 were lower by 0.2 to 1.3 eV, and 14 higher by 0.2 to 1.0. So the fastest rate at 250 °C moved over a hundredfold on 17 of 75 faces. Both searches share their potentials and their rules for sites, and can miss the same path.", "Outside the rates, energies are electronic ones, extrapolated to no smearing, with no zero-point, thermal or entropy terms and no spin–orbit coupling. They hold for this slab and coverage, and the slab's size wasn't varied for this case.", "These are calculated steps on ideal slabs, and no forecast of whether or where a film grows, even where the methods agree. A rule that we built on such steps called 22 of 50 published cases of selective deposition rightly (44%), where always saying “no selectivity” gets 25."], "on_the_full_layer": {"the_layer_alone": {"room_above_the_roomiest_site_Å": 2.4, "work_function_eV": 3.48, "dipole_e_Å": 1.21}, "binding": {"value": {"quantity": "adsorption energy of the whole precursor, which is negative where it binds", "eV": {"r²SCAN+rVV10": -0.59, "optB88-vdW": -0.75, "rev-vdW-DF2": -0.51, "r²SCAN+rVV10 on a finer k-mesh": -0.59}, "agreement": "The slab's 3 methods with dispersion agree on the sign, and span 0.24 eV, or 41% of r²SCAN+rVV10's value."}, "held_by": "no bond or hydrogen bond, going by distances", "shortest_distances_Å": {"its H to an inhibitor's H": 2.28}, "height_of_its_Ru_above_the_undisturbed_layer's_highest_heavy_atom_Å": 1.3, "bader_charge_of_the_bound_molecule_e": -0.01}, "reactions": [{"sort": "scission of its Ru–CO bond", "equation": "Ru(tmm)(CO)₃ → Ru(tmm)(CO)₂* + CO*"}, {"sort": "scission of its Ru–tmm bond", "equation": "Ru(tmm)(CO)₃ → Ru(CO)₃* + tmm*", "outcome": "Its products didn't keep their bonds as DFT relaxed them."}], "not_searched": ["No attack on the inhibitor was searched, since none of the usual sorts suits it and this precursor.", "The clean face's reaction Ru(tmm)(CO)₃ → C₇H₅O₃Ru* + H*, by C–H scission wasn't searched here."], "rates": {"celsius": [150, 250, 350], "gas_pressure_Pa": 10, "log10_collisions_with_a_site_per_second": [4.2, 4.2, 4.1], "the_whole_molecule": {"vibrations": "estimated", "entropy_of_adsorption_J_per_mol_K_at_250_C_and_1_bar": -184, "desorption": {"log10_prefactor_per_second_at_250_C": 17.6, "arrhenius_activation_energy_eV_at_250_C": {"r²SCAN+rVV10": 0.47, "optB88-vdW": 0.64}, "log10_rate_constant_per_second": {"r²SCAN+rVV10": [11.9, 13.0, "at once"], "rev-vdW-DF2": [12.8, "at once", "at once"], "optB88-vdW": [10.0, 11.4, 12.4], "spread": [2.8, null, null]}}, "log10_share_of_sites_taken_if_it_did_not_react": {"r²SCAN+rVV10": [-7.7, -8.8, -9.6], "rev-vdW-DF2": [-8.6, -9.6, -10.2], "optB88-vdW": [-5.7, -7.3, -8.3], "spread": [2.9, 2.3, 1.9]}}, "reactions": [{"equation": "Ru(tmm)(CO)₃ → Ru(tmm)(CO)₂* + CO*"}]}}, "on_the_layer_with_one_molecule_missing": {"the_layer_alone": {"room_above_the_roomiest_site_Å": 5.2, "work_function_eV": 3.86, "dipole_e_Å": 0.9}, "binding": {"value": {"quantity": "adsorption energy of the whole precursor, which is negative where it binds", "eV": {"r²SCAN+rVV10": -1.25, "optB88-vdW": -0.71, "rev-vdW-DF2": -0.63, "r²SCAN+rVV10 on a finer k-mesh": -1.27}, "agreement": "The slab's 3 methods with dispersion agree on the sign, and span 0.62 eV, or 50% of r²SCAN+rVV10's value."}, "held_by": "bonding of its C to the face's Cu and bonding of its Ru to the face's Cu", "shortest_distances_Å": {"its C to the face's Cu": 2.11}, "height_of_its_Ru_above_the_undisturbed_layer's_highest_heavy_atom_Å": -2.3, "bader_charge_of_the_bound_molecule_e": -0.76}, "reactions": [{"sort": "scission of its Ru–CO bond", "equation": "Ru(tmm)(CO)₃ → Ru(tmm)(CO)₂* + CO*"}], "not_searched": ["No further reaction was searched, since in the learned potential the precursor reacts freely with the face itself."], "rates": {"celsius": [150, 250, 350], "gas_pressure_Pa": 10, "log10_collisions_with_a_site_per_second": [4.2, 4.2, 4.1], "the_whole_molecule": {"vibrations": "estimated", "entropy_of_adsorption_J_per_mol_K_at_250_C_and_1_bar": -200, "desorption": {"log10_prefactor_per_second_at_250_C": 18.4, "arrhenius_activation_energy_eV_at_250_C": {"r²SCAN+rVV10": 1.18, "rev-vdW-DF2": 0.56, "optB88-vdW": 0.64}, "log10_rate_constant_per_second": {"r²SCAN+rVV10": [4.4, 7.1, 8.9], "rev-vdW-DF2": [11.7, 13.0, "at once"], "optB88-vdW": [10.7, 12.2, "at once"], "spread": [7.3, 5.9, null]}}, "log10_share_of_sites_taken_if_it_did_not_react": {"r²SCAN+rVV10": [-0.4, -2.9, -4.7], "rev-vdW-DF2": [-7.5, -8.8, -9.7], "optB88-vdW": [-6.5, -8.0, -9.1], "spread": [7.1, 5.9, 5.0]}}, "reactions": [{"equation": "Ru(tmm)(CO)₃ → Ru(tmm)(CO)₂* + CO*"}]}}, "run_times": ["annealing of the layer with the learned potential PET-MAD and D3(BJ), 2 runs (150 to 192 atoms): 426 to 781 s each on 16 vCPUs (AMD EPYC, Intel Xeon).", "search for the precursor's poses on the layer with the learned potential PET-MAD and D3(BJ), 2 runs (167 to 209 atoms): 724 to 831 s each on 16 vCPUs (Intel Xeon).", "search for the precursor's reaction in the layer with the learned potential PET-MAD and D3(BJ), 3 runs (167 to 209 atoms): 4,435 to 6,109 s each on 16 vCPUs (AMD EPYC).", "r²SCAN+rVV10 relaxation of a molecule in the DFT code, with the learned potential PET-MAD choosing the steps (17 atoms): 42 s on 8 vCPUs (AMD EPYC).", "r²SCAN+rVV10 single point of a molecule in the DFT code, with a search for lower electronic states, 2 runs (17 atoms): 45 to 130 s each on 8 vCPUs (AMD EPYC, Intel Xeon).", "r²SCAN+rVV10 relaxation, with the learned potential PET-MAD choosing the steps, 15 runs (150 to 209 atoms): 70 to 3,753 s each on 16 vCPUs (AMD EPYC, Intel Xeon).", "anneals by molecular dynamics, and relaxations with a learned potential, and not DFT, 6 runs (167 to 209 atoms): 134 to 167 s each on one shared H100.", "a run of the DFT code that needed more memory, 11 runs (209 atoms): 1,034 to 3,262 s each on 16 vCPUs (AMD EPYC, Intel Xeon).", "r²SCAN+rVV10 single point, with a search for lower electronic states, 7 runs (150 to 209 atoms): 870 to 3,553 s each on 32 vCPUs (AMD EPYC, Intel Xeon).", "r²SCAN+rVV10 single point, with a search for lower electronic states, 6 runs (150 to 209 atoms): 836 to 2,645 s each on 16 vCPUs (AMD EPYC, Intel Xeon).", "r²SCAN+rVV10 search for a saddle in the DFT code, with the learned potential PET-MAD choosing the steps, 4 runs (167 to 209 atoms): 401 to 1,611 s each on 16 vCPUs (AMD EPYC, Intel Xeon).", "r²SCAN+rVV10 held relaxation, with the learned potential PET-MAD choosing the steps (209 atoms): 1,548 s on 16 vCPUs (Intel Xeon).", "rev-vdW-DF2 single point, with a search for lower electronic states, 5 runs (150 to 192 atoms): 954 to 3,270 s each on 16 vCPUs (AMD EPYC, Intel Xeon).", "optB88-vdW single point, with a search for lower electronic states, 5 runs (150 to 192 atoms): 1,091 to 3,067 s each on 16 vCPUs (Intel Xeon).", "r²SCAN+rVV10 single point, with a search for lower electronic states, 5 runs (192 to 209 atoms): 1,037 to 3,683 s each on 60 vCPUs (AMD EPYC, Intel Xeon).", "rev-vdW-DF2 single point of a molecule in the DFT code, with a search for lower electronic states (17 atoms): 36 s on 8 vCPUs (AMD EPYC).", "optB88-vdW single point of a molecule in the DFT code, with a search for lower electronic states (17 atoms): 38 s on 8 vCPUs (AMD EPYC).", "rev-vdW-DF2 single point, with a search for lower electronic states, 4 runs (209 atoms): 587 to 916 s each on 32 vCPUs (AMD EPYC).", "optB88-vdW single point, with a search for lower electronic states, 4 runs (209 atoms): 745 to 4,617 s each on 32 vCPUs (AMD EPYC, Intel Xeon)."]}